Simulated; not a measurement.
{"formula": "SrGdFe4C4", "space_group": "P4/mmm", "property": "electric field gradients and quadrupole couplings", "method": {"name": "r²SCAN", "program": "dft", "known_error": "In our tests on 74 crystals, none a known magnet or with a U, 83 quadrupole couplings lay typically 10% from the measured ones, but small ones can be far off, and in four salts with nearly degenerate d orbitals Fe's Mössbauer splittings were mostly 1.6 to 3 times too large."}, "notes": ["The gradients are for atoms at rest. Vzz is the tensor's principal value of largest size. A coupling is the size of eQVzz/h, for the isotope's tabulated quadrupole moment Q (Stone, IAEA, INDC(NDS)-0833, 2021). A site's number counts its element's sites in the structure's order.", "Spin–orbit coupling is left out, which can move the gradients at and beside Gd. In our tests it moved some heavy elements' by next to nothing, and Bi's in Bi₂Se₃ by over half.", "The gradient at Gd is less sure than the known error says: in our tests on three metals, Gd's was 0.4 to 1.6 times the measured one.", "The remaining notes are on the crystal's structure and ground state.", "r²SCAN puts the magnetic metals Cr, Fe and Co too low in energy beside many of their compounds, so one that has been made can seem unstable, most of all where that element is among its competing phases.", "r²SCAN can give a metal moments that are too large, or that the real one lacks, and can choose the wrong order."], "caution": "Some of these results are doubtful; see the notes after them.", "values": {"sites": {"Sr": {"Vzz_1e21_V_per_m2": -9.21, "asymmetry": 0.04, "isotope": "87Sr", "quadrupole_coupling_size_MHz": 67.9, "highest_NQR_line_MHz": 11.3}, "Gd": {"Vzz_1e21_V_per_m2": -15.9, "asymmetry": 0.02, "Vzz_axis": "along c (towards a neighbouring C)", "isotope": "155Gd", "quadrupole_coupling_size_MHz": 488, "highest_NQR_line_MHz": 244}, "Fe": {"Vzz_1e21_V_per_m2": 4.99, "asymmetry": 0.09}, "C1": {"Vzz_1e21_V_per_m2": 1.63, "asymmetry": 0.06}, "C2": {"Vzz_1e21_V_per_m2": 1.45, "asymmetry": 0.09}}}, "structure": {"cell": {"a": 3.469, "c": 10.08}, "sites": [["Sr", "1a", 0, 0, 0], ["Gd", "1d", 0.5, 0.5, 0.5], ["Fe", "4i", 0, 0.5, 0.2627], ["C", "2g", 0, 0, 0.3441], ["C", "2h", 0.5, 0.5, 0.1826]], "relaxed_in": "r²SCAN", "starting_structure": "a calculated one, made by putting other elements into a structure from the Materials Project or the Crystallography Open Database and relaxing it with the learned potential PET-OMat"}, "ground_state": {"method": "r²SCAN", "program": "dft", "energy_above_hull_meV_per_atom": 151, "magnetic_order": "ferrimagnetic", "kind_of_order_is_decided_in_this_method": false}, "notes_on_the_results": {"notes": ["At Sr, Fe, C1 and C2, a coarser mesh of k-points may change the gradient by up to a quarter, or by 0.04 × 10²¹ V/m² where it is small.", "The gradients are those of the magnetic state, whose order, uneven filling of the orbitals or slight distortion can give a site a gradient or an asymmetry that the structure's symmetry forbids. Where it makes a site's atoms differ, the largest is given. Vzz runs from +4.66 to +4.99 at Fe. An NQR line leaves out the hyperfine field of that order, which would split it.", "The remaining notes are on the crystal's structure and ground state.", "The magnetic order is undecided, since the lowest states are too close to rank with confidence."]}, "run_times": {"this_property": ["r²SCAN single point with electric field gradients, 2 runs (10 atoms, spin-polarised): 5.2 min (3,264 k-points) and 6.0 min (1,650 k-points) on 16 vCPUs (Intel Xeon)."]}}